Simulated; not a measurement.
{"formula": "InGaN2", "space_group": "Pmc2_1", "property": "point defect", "of": {"defect": "N vacancy", "site": ["N", "2b", 0.5, 0.3573, 0.1423]}, "method": {"name": "HSE06 supercell at one k-point, with the atoms held where r²SCAN left them after a search in PBEsol, and corrected for its size", "program": "VASP 6.6.1, with our DFT code for the band gap and the permittivities, and pydefect 0.10.1 for the correction", "known_error": "Seven anion vacancies' levels were 0.5 eV from measured ones on average."}, "notes": ["A shallow level's depth isn't the hybrid's own, since the model takes its mass and permittivity from the study in r²SCAN."], "caution": "Some of these results are doubtful; see the notes after them.", "values": {"host_band_gap_eV": 1.59, "stable_charges": [2, 1, 0], "further_charges_may_be_stable": true, "transition_levels": [{"charges": "+2/+1", "above_valence_band_eV": 0.04, "below_conduction_band_eV": 1.54}, {"charges": "+1/0", "above_valence_band_eV": 1.57, "below_conduction_band_eV": 0.01, "kind": "shallow donor"}]}, "structure": {"cell": {"a": 3.344, "b": 5.855, "c": 5.452}, "sites": [["In", "2a", 0, 0.1736, 0], ["Ga", "2b", 0.5, 0.3394, 0.499], ["N", "2a", 0, 0.1838, 0.6014], ["N", "2b", 0.5, 0.3573, 0.1423]], "relaxed_in": "r²SCAN", "starting_structure": "an ordered model of a disordered alloy, made by putting other elements into a structure from the Materials Project or the Crystallography Open Database and relaxing it with the learned potential PET-OMat"}, "ground_state": {"method": "r²SCAN", "program": "our DFT code", "energy_above_hull_meV_per_atom": 33, "magnetic_order": "none"}, "notes_on_the_results": {"notes": ["Charges from +3 to +1 were calculated, in a supercell of 64 atoms whose images lie 10.4 Å apart. There, at one mean-value k-point, away from Γ, VASP relaxed seven defect structures with PBEsol, and then, with r²SCAN, the best at each charge that the defect held. A relaxation stops, often at its first step in the second functional, once it is predicted to gain under 4 meV more in the first or 8 meV in the second, and that gain is counted. One that runs out of steps may have up to 50 meV left. The size correction (after Kumagai and Oba) uses a static permittivity of 11.2 to 12.4 by axis. Of two sites it is on the one that is lowest at a charge of +3, by 0.23 eV in PBEsol. Its other charges were started only there, and on another site its levels may differ.", "VASP then ran HSE06 on two of the defect's structures and on the perfect cell, with the atoms held. Those are the states that were stable in r²SCAN or might become so, and the hybrid hasn't tested any other charge. The valence-band top is the perfect cell's highest level, moved by r²SCAN's step from its k-point to the true top, and the gap of 1.6 eV is HSE06's by our DFT code.", "As the Fermi level rises through the gap, the defect's charge goes from +2 to +1, then 0. (+2/+1) lies 0.04 eV above the valence-band top and 1.54 eV below the conduction-band bottom. (+1/0) is shallow: no supercell had that charge, and a hydrogen-like model with a calculated band mass of 0.12 free-electron masses binds it by roughly 0.012 eV. No negative state was found to be stable in the gap.", "Counting from the valence-band top, the study from r²SCAN's energies, in the same gap, has (+2/+1) at 0.05 eV; (+1/0) shallow, about 0.012 eV from the conduction-band bottom by a hydrogen-like model. Not all of that study's levels are settled.", "At a charge of +2, with one unpaired electron and 46% of the atoms' spin on two In and two N, its 2 nearest Ga (at first 1.94 Å away) move about 0.35 Å outwards, and its 2 nearest In (at first 2.13 Å away) move by under 0.05 Å on average. At a charge of +1, its 2 nearest Ga (at first 1.94 Å away) move about 0.2 Å outwards, and its 2 nearest In (at first 2.13 Å away) move about 0.15 Å inwards.", "No run was made at a charge of 0, so a deeper state there isn't ruled out. No run was made at a negative charge, since the search stops where PBEsol shows no level of the defect's own for more electrons, so such a state isn't ruled out. That near the valence-band top, and at so high a charge, (+2/+1) may not lie in the gap at all, given the error of the correction for the cell's size.", "The remaining notes are on the crystal's structure and ground state.", "At its size, the gap in r²SCAN is typically 20 to 40% too narrow, by our tests, and can be under half the real one."]}, "run_times": {"this_property": ["Our DFT code, r²SCAN single point (8 atoms, 90 k-points): 5 s on 4 vCPUs (AMD EPYC).", "Our DFT code, HSE06 single point (8 atoms, 160 k-points): 19 s on 16 vCPUs (AMD EPYC).", "Our DFT code, r²SCAN single point with band energies (8 atoms, 250 k-points, bands at 4 k-points): 8 s on 4 vCPUs (AMD EPYC).", "Our DFT code, r²SCAN DFPT Γ-point phonons, permittivity and Born charges with their ground state (8 atoms, 224 k-points, further k-points of its own for the field's response): 33 s on 16 vCPUs (AMD EPYC).", "pydefect, finite-size charge corrections, 11 runs: 2 to 3 s each on 4 vCPUs, summing to 23 s.", "Its runs, timed or not, include those on the perfect crystal, and the semilocal search for the defect's structures."]}}